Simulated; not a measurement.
{"formula": "ZnIn2SnP4", "space_group": "I-42m", "property": "Pockels effect", "method": {"name": "r²SCAN perturbation theory for χ⁽²⁾, the Raman tensors, the Born charges and the vibrations at Γ, in a clamped cell at 0 K and at low optical frequency", "program": "The DFT code, with our own scripts for combining those by Veithen, Gonze and Ghosez's formula", "known_error": "In our tests on three crystals whose gaps in r²SCAN are under 1.5 eV, CdSe's r was 0.9 times the measured one, GaAs's 1.4 times, and CuCl's had the wrong sign."}, "notes": ["r is in Voigt's notation, with x, y and z along a, b and c. Symmetry gives the entries that aren't listed, and all change sign in the inverted crystal.", "Each largest value is over all polarisations of the light and directions of the field. The field's sense, which isn't given, is the one that makes r positive, and its parts' signs follow that.", "A field E changes the refractive index n by −n³rE/2.", "The values leave out spin–orbit coupling."], "values": {"largest_r_pm_per_V": 2.86, "largest_n3r_pm_per_V": 92.2, "largest_n3r_over_the_permittivity_along_the_field_pm_per_V": 7.19, "of_the_largest_r": {"light_polarised": "at θ = 55° from z and φ = 45° from x", "field": "at θ = 54° from z and φ = 45° from x", "electrons_part_pm_per_V": 3.65, "ions_part_pm_per_V": -0.8, "clamped_permittivity_along_the_field": 12.8, "vibrations_that_give_most": [{"frequency_cm-1": 304, "part_pm_per_V": -0.33, "kinetic_energy": "77% on P"}, {"frequency_cm-1": 305, "part_pm_per_V": -0.2, "kinetic_energy": "76% on P and 10% on In"}, {"frequency_cm-1": 315, "part_pm_per_V": -0.11, "kinetic_energy": "86% on P and 11% on In"}]}, "r_pm_per_V": {"r63": -2.48, "r41": -2.47}, "electrons_parts_pm_per_V": {"r63": -3.16, "r41": -3.16}, "ions_parts_pm_per_V": {"r63": 0.68, "r41": 0.7}, "refractive_indices_for_light_polarised": {"across c": 3.185, "along c": 3.182}}, "structure": {"cell": {"a": 5.775, "c": 11.587}, "sites": [["Zn", "2a", 0, 0, 0], ["In", "4d", 0, 0.5, 0.25], ["Sn", "2b", 0, 0, 0.5], ["P", "8i", 0.2401, 0.2401, 0.1189]], "relaxed_in": "r²SCAN", "starting_structure": "a calculated one, made by putting other elements into a structure from the Materials Project or the Crystallography Open Database and relaxing it with the learned potential PET-OMat"}, "ground_state": {"method": "r²SCAN", "program": "dft", "energy_above_hull_meV_per_atom": 8, "magnetic_order": "none"}, "notes_on_the_results": {"notes": ["The electrons' response keeps r²SCAN's own gap, which is about 1.1 eV on its k-mesh, though a mesh can miss the band edges. The cell is clamped, as above its acoustic resonances, so the part that a piezoelectric strain adds is left out.", "The product n³r is largest for about the same light and field as r.", "The ratio of n³r to the clamped permittivity along the field is largest for about the same light and field as r.", "The remaining notes are on the crystal's structure and ground state.", "At its size, the gap in r²SCAN is typically 20 to 40% too narrow, by our tests, and can be under half the real one."]}, "run_times": {"this_property": ["r²SCAN DFPT Raman tensors and χ⁽²⁾ with their ground state (8 atoms, 4×4×4 k-mesh, 9×9×9 k-mesh for the density and further k-points of its own for the field's response): 5.1 min on 16 vCPUs (AMD EPYC).", "r²SCAN DFPT Γ-point phonons, permittivity and Born charges with their ground state (8 atoms, 147 k-points, 8×8×8 k-mesh for the density and further k-points of its own for the field's response): 92 s on 16 vCPUs (AMD EPYC).", "Together these used 1.8 vCPU-hours."]}}